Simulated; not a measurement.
{"formula": "Y6FeTe2", "space_group": "P-62m", "property": "relaxed structure and formation energy", "method": {"name": "r²SCAN+rVV10", "program": "our DFT code", "known_error": "On compounds with a large volume per atom in our tests, it missed measured formation enthalpies by 0.06 eV per atom and volumes by 1.7% on average. Its competing phases and elements may have used any of our builds. Put on one zero, their energies agreed within 0.13 meV per atom in nine of ten, but about one magnetic run in fifty ended in another state."}, "notes": ["A learned potential took the relaxation's first steps, and DFT finished it. No distortion of lower symmetry was looked for, except any that an order of spins or orbitals brings, so the crystal may be unstable against one.", "The values with spin–orbit coupling rest on a further run, with no atom moved and the spins started along c. All the others leave it out.", "The hull is built from a list of measured and predicted phases of these elements, in the same method. Most of those were relaxed by a learned potential and then loosely by DFT, which in a few left the potential's cell as it was.", "In our tests the cohesive energies of 22 transition metals missed by 0.4 eV per atom on average, and a compound carries its elements' errors in proportion.", "The states at the Fermi level are averaged over about 0.1 eV.", "A label such as Y1 counts that element's sites, in the structure's order.", "Our list of phases has no other structure of this formula, so none was compared.", "r²SCAN+rVV10 can give a metal moments that are too large, or that the real one lacks, and can choose the wrong order."], "structure": {"cell": {"a": 8.3, "c": 4.067}, "sites": [["Y", "3f", 0.3991, 0, 0], ["Y", "3g", 0.7608, 0, 0.5], ["Fe", "1a", 0, 0, 0], ["Te", "2d", "1/3", "2/3", 0.5]], "relaxed_in": "r²SCAN+rVV10", "before_relaxation": {"source": "a calculated one from the Alexandria database", "space_group": "P-62m", "cell": {"a": 8.334, "c": 3.997}, "sites": [["Y", "3f", 0.3963, 0, 0], ["Y", "3g", 0.7649, 0, 0.5], ["Fe", "1a", 0, 0, 0], ["Te", "2d", "1/3", "2/3", 0.5]]}}, "values": {"formation_energy_eV_per_atom": -0.696, "energy_above_hull_meV_per_atom": 28, "cohesive_energy_eV_per_atom": 4.7, "band_gap_eV": 0.0, "states_at_fermi_level_per_eV_per_atom": 0.85, "unenhanced_sommerfeld_coefficient_mJ_per_K2_per_mol_of_atoms": 2.0, "density_g_per_cm3": 5.78, "volume_Å3_per_atom": 26.95, "magnetic_order": "ferromagnetic", "kind_of_order_is_decided_in_this_method": true, "net_moment_μB_per_formula_unit": 1.62, "formation_energy_with_spin_orbit_eV_per_atom": -0.692, "band_gap_with_spin_orbit_eV": 0.0, "states_at_fermi_level_with_spin_orbit_per_eV_per_atom": 0.84, "dimensions_of_bonding": 3, "is_polar": false, "nearest_neighbours_Å": {"Y–Fe": 2.84, "Y–Te": 3.23}, "neighbours": {"Y1": "4 Te at 3.25 Å, 1 Fe at 3.31 Å and 6 Y (4 at 3.53 and 2 at 3.63 Å)", "Y2": "2 Fe at 2.84 Å (91° apart), 2 Te at 3.23 Å and 8 Y (2 at 3.44, 4 at 3.53 and 2 at 3.63 Å)", "Fe": "9 Y (6 at 2.84 and 3 at 3.31 Å)", "Te": "9 Y (3 at 3.23 and 6 at 3.25 Å)"}, "lowest_mixture_of_other_formulas": [{"formula": "Y8Te3", "space_group": "C2/m", "share_of_atoms": 0.783, "formation_energy_eV_per_atom": -0.882, "structure_is_from": "the Materials Project"}, {"formula": "Y6Fe13Te", "space_group": "I4/mcm", "share_of_atoms": 0.171, "formation_energy_eV_per_atom": -0.192, "structure_is_by_analogy": true}, {"formula": "Y", "share_of_atoms": 0.046}], "energy_above_that_mixture_meV_per_atom": 28}, "repeats": [{"of": "relaxation and ground state", "report": ["VASP relaxed Y₆FeTe₂ again in r²SCAN+rVV10, from our DFT code's structure but with its own starting spins, with VASP's own PAW files and energies of the elements. Our DFT code's values are in brackets.", "It has space group P-62m, with a = 8.297 Å (8.300 Å), c = 4.086 Å (4.067 Å), and no atom shifted by more than 0.004 Å within the cell.", "Formation energy: −0.690 eV per atom (−0.696).", "Volume: 27.06 Å³ per atom (26.95).", "Gap: 0.00 eV (0.00).", "Net moment: 2.03 μB per formula unit (1.62).", "Largest site moment: 2.62 μB (2.60).", "Magnetism: ferromagnetic, with a net moment of 2.03 μB per formula unit (μ₀M = 0.097 T). The moments within atomic spheres, whose radii are about 0.4 of each atom's shortest bond and so grow with it, are Y1 0.04, Y2 −0.12, Fe 2.62 μB.", "This is the lowest state found from five collinear starts (one more did not converge). On the structure relaxed from parallel spins, rougher runs with fewer k-points give the states these energies in meV per Fe, by the share of Fe–Fe pairs that are opposed: parallel, 0; none at 4.06 Å and 2/3 at 8.32 Å, +31; all at 4.06 Å and none at 8.32 Å, +109; all at 4.06 Å and 2/3 at 8.32 Å, +117. With each relaxed and with the full k-points, the best other state lies 29 meV per Fe higher. The list leaves out the state without moments, which lies at +668."], "run_times": {"this_calculation": ["The learned potential PET-OMat, finite-difference Hessian to precondition DFT's relaxation, 3 runs: from 8 s (9 atoms) to 10 s (18 atoms) on 4 vCPUs (AMD EPYC), summing to 27 s."]}}], "notes_on_the_results": {"notes": ["Through its 4 Te, Y1 shares edges with 8 Y, and corners with 16 Y (Y–Te–Y 66 to 141°). Through its 2 Te, Y2 shares edges with 2 Y, and corners with 12 Y (Y–Te–Y 66 to 141°). That count leaves out Fe.", "The formation energy is relative to hcp Y (ferromagnetic in r²SCAN+rVV10, unlike the real metal; the moments lower that metal by about 40 meV per Y atom), ferromagnetic bcc Fe and trigonal Te.", "The relaxed crystal is itself among the listed phases, one built by analogy with a form of Dy₆FeTe₂."]}, "run_times": {"relaxation_and_ground_state": ["The learned potential PET-OMat, first guess at the structure, which DFT may not use (9 atoms): 9 s on 4 vCPUs (Intel Xeon).", "Our DFT code, r²SCAN+rVV10 single point, 3 runs (9 atoms): from 11 s (250 k-points, light settings) to 28 s (250 k-points, spin-polarised, light settings) on 4 vCPUs (AMD EPYC), summing to 58 s.", "Our DFT code, r²SCAN+rVV10 single point, 10 runs (spin-polarised): from 20 s (18 atoms, 5×5×5 k-mesh, light settings) to 3.8 min (36 atoms, 120 k-points, light settings) on 16 vCPUs (AMD EPYC), summing to 12 min.", "Our DFT code, r²SCAN+rVV10 relaxation (9 atoms, 250 k-points, spin-polarised, 6 steps): 43 s on 16 vCPUs (AMD EPYC).", "Our DFT code, r²SCAN+rVV10 single point with band energies (9 atoms, 576 k-points, bands at 98 k-points, spin-polarised): 37 s on 16 vCPUs (AMD EPYC).", "Our DFT code, r²SCAN+rVV10 single point with density of states (9 atoms, 112 k-points, 896-point k-mesh for the density of states, spin-polarised): 19 s on 16 vCPUs (AMD EPYC).", "Our DFT code, r²SCAN+rVV10+SOC single point with density of states (9 atoms, 112 k-points, 896-point k-mesh for the density of states): 42 s on 16 vCPUs (AMD EPYC).", "Together these used 3.9 vCPU-hours."]}}